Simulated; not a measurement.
{"formula": "SnNbSe2", "space_group": "P-6m2", "property": "Bader charges", "method": {"name": "r²SCAN, with Bader's analysis of the density", "program": "our DFT code", "known_error": "In our tests on over 100 crystals, our DFT code's and VASP's mean charges of an element differed by 0.01 e in the median, and by about 0.3 e at most, in perchlorates, where our DFT code's match a calculation with all the electrons."}, "notes": ["A Bader charge is not an oxidation state: in a salt it's usually smaller, and in an alloy it also counts how the atoms share the space.", "Our own script averages the atoms' charges, and gives any maximum of the density on a bond between two like atoms of a non-metal or metalloid to those atoms.", "Electrons between the atoms, as in an electride, count as an atom's unless the density has a maximum there.", "The values leave out spin–orbit coupling."], "values": {"mean_charges_e": {"Sn": 0.35, "Nb": 1.39, "Se": -0.87}, "mean_basin_volumes_Å3": {"Sn": 30.1, "Nb": 14.2, "Se": 25.4}}, "structure": {"cell": {"a": 3.453, "c": 9.203}, "sites": [["Sn", "1a", 0, 0, 0], ["Nb", "1d", "1/3", "2/3", 0.5], ["Se", "2g", 0, 0, 0.3198]], "relaxed_in": "r²SCAN", "starting_structure": "a calculated one, made by putting other elements into a structure from the Materials Project or the Crystallography Open Database and relaxing it with the learned potential PET-OMat"}, "ground_state": {"method": "r²SCAN", "program": "our DFT code", "energy_above_hull_meV_per_atom": 24, "magnetic_order": "none"}, "run_times": {"this_property": ["Our DFT code, r²SCAN single point with Bader charges (4 atoms, 2,888 k-points): 43 s on 4 vCPUs (Intel Xeon)."]}}